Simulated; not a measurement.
{"formula": "MnRhPtGa", "space_group": "Pmmm", "property": "electric field gradients and quadrupole couplings", "method": {"name": "r²SCAN", "program": "dft", "known_error": "These runs use the DFT code's usual PAW data, as the ground state did."}, "notes": ["The gradients are for atoms at rest. Vzz is the tensor's principal value of largest size. A coupling is the size of eQVzz/h, for the isotope's tabulated quadrupole moment Q (Stone, IAEA, INDC(NDS)-0833, 2021).", "Spin–orbit coupling is left out, which can move the gradients at and beside Pt. In our tests it moved some heavy elements' by next to nothing, and Bi's in Bi₂Se₃ by over half.", "We haven't compared a gradient at Pt with measurement, so the known error doesn't cover it.", "The gradients are those of the magnetic state, whose order, uneven filling of the orbitals or slight distortion can give a site a gradient or an asymmetry that the structure's symmetry forbids. Where it makes a site's atoms differ, the largest is given. An NQR line leaves out the hyperfine field of that order, which would split it.", "The remaining notes are on the crystal's structure and ground state.", "r²SCAN can give a metal moments that are too large, or that the real one lacks, and can choose the wrong order."], "caution": "Some of these results are doubtful; see the notes after them.", "structure": {"cell": {"a": 3.409, "b": 4.052, "c": 4.125}, "sites": [["Mn", "1a", 0, 0, 0], ["Rh", "1d", 0.5, 0, 0.5], ["Pt", "1f", 0.5, 0.5, 0], ["Ga", "1g", 0, 0.5, 0.5]], "relaxed_in": "r²SCAN", "starting_structure": "a calculated one from the Alexandria database"}, "values": {"sites": {"Mn": {"Vzz_1e21_V_per_m2": -2.19, "asymmetry": 0.01, "isotope": "55Mn", "quadrupole_coupling_size_MHz": 17.5, "highest_NQR_line_MHz": 5.24}, "Rh": {"Vzz_1e21_V_per_m2": -4.03, "asymmetry": 0.33}, "Pt": {"Vzz_1e21_V_per_m2": 16.0, "asymmetry": 0.89, "Vzz_axis": "along a"}, "Ga": {"Vzz_1e21_V_per_m2": -2.07, "asymmetry": 0.15, "isotope": "69Ga", "quadrupole_coupling_size_MHz": 8.55, "highest_NQR_line_MHz": 4.29}}}, "ground_state": {"method": "r²SCAN", "program": "dft", "energy_above_hull_meV_per_atom": 59, "magnetic_order": "antiferromagnetic"}, "notes_on_the_results": {"notes": ["By Löwdin's projections in the DFT code, Pt's d orbitals hold 9.05 electrons, and dxy + dx²−y² − (dxz + dyz)/2 − dz² is −0.05, with z along the axis of Vzz. These counts move charge from anions to cations, so they compare only between sites with like neighbours, and to about 0.03 electron. A positive imbalance makes Vzz more positive, but uneven p orbitals, which aren't counted, often outweigh it.", "The gradient at Pt is what is left of large parts that cancel.", "At Mn, Rh and Ga, a coarser mesh of k-points may change the gradient by up to a quarter, or by 0.04 × 10²¹ V/m² where it is small.", "Where the asymmetry is near 1, Vzz's sign and axis say little."]}, "run_times": {"this_property": ["r²SCAN single point with electric field gradients (8 atoms, 3,332 k-points, spin-polarised): 86 s on 16 vCPUs (Intel Xeon).", "r²SCAN single point with electric field gradients on a coarser k-mesh as a check (8 atoms, 1,620 k-points, spin-polarised): 1.8 min on 16 vCPUs (Intel Xeon).", "r²SCAN single point (8 atoms, 1,872 k-points, spin-polarised): 97 s on 16 vCPUs (Intel Xeon).", "Together these used 78 vCPU-minutes."]}}